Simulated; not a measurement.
{"material": "amorphous SiO₂/largely crystalline HfO₂ with an oxide layer of 75% Lu and 25% Nb", "family": "dipole layers between amorphous silica and largely crystalline hafnia", "design": {"dopant": "Lu", "codopant": "Nb", "share": 25}, "added_cations_1e14_per_cm2": {"Lu": 5.44, "Nb": 1.81}, "method": "Learned potentials made this structure. NEP89 quenched the two films, and PET-MAD relaxed them, and then, with every mass set to 25 u, melted the middle of the stack at 5000 K, held it at 3200 K for 4.5 ps, cooled it to 1400 K in 9 ps and then to 100 K, and relaxed it. r²SCAN at 500 eV (PAW, Γ point, dipole correction) then relaxed it for up to 12 steps, towards 0.12 eV/Å. Atoms tagged 0 stayed where the potentials put them, and those tagged 2 moved as one body. The undoped stacks' and crystalline oxides' values were calculated beforehand in the DFT code, with the same PAW files. A threshold shift is the vacuum step of a blank, which is the same stack with a layer of HfO₂, less this stack's.", "check_against_measurements": "This method missed its check: for six elements, differences between mean shifts were 0.32 V off, where 0.25 was allowed and predicting no change gives 0.44. That supports a large change's direction, and not its size. The other quantities are unchecked. No measured shift was compared for Lu. No measured shift was compared for Nb.", "limits": "There is no silicon channel, gate metal or fixed charge, and the layer was put at the interface by hand. The potentials have no explicit long-range electrostatics. PET-MAD's energies favour large dipoles more than r²SCAN's do, so it probably exaggerates differences between layers. The slab's free faces can set its gap. The melt's height is fixed by an assumed volume for each oxide, which the added thickness mostly repeats.", "note": "This is one small glass. Its step scatters from glass to glass by 0.6 to 1.2 V, depending on the layer, so only the mean of many is a prediction. A state's shares are as the DFT code divides it among the atoms, and another division would give other shares.", "zero_of_the_shifts": "The blank only adds HfO₂ to HfO₂, which should shift nothing, yet its vacuum step lies 0.26 ± 0.05 V from that of the stack with no layer, for an unknown cause. So the zero of these shifts is unsure by about that much, and those from the blank were mostly more negative than the measured ones. This layer's mean shift is negative from the blank and positive from the stack with no layer, so the calculation doesn't show which way it moves a threshold.", "threshold_shift_of_all_cells_V": {"mean": -0.088, "standard_error": 0.078, "cells": 126, "mean_from_the_stack_with_no_layer": 0.186}, "r2SCAN": {"vacuum_step_hafnia_less_silica_eV": 0.063, "slab_gap_eV": 3.587, "highest_filled_state_shares": {"Si": 0.0, "O": 0.94, "Hf": 0.05, "Lu": 0.01, "Nb": 0.0}, "lowest_empty_state_shares": {"Si": 0.02, "O": 0.32, "Hf": 0.02, "Lu": 0.01, "Nb": 0.63}, "threshold_shift_V": -0.459, "largest_force_left_eV_per_angstrom": 0.108, "dopants": {"Lu": {"effective_coordination_number": 5.31, "oxygen_bond_angstrom": 2.211, "share_of_its_oxygens_on_Si": 0.44, "share_of_its_oxygens_on_Hf": 0.52}, "Nb": {"effective_coordination_number": 5.2, "oxygen_bond_angstrom": 1.955, "share_of_its_oxygens_on_Si": 0.4, "share_of_its_oxygens_on_Hf": 0.4}}, "Si_O_Si_bridges": 41, "oxygens_on_one_Si": 14, "O_O_bonds": 0}, "structure_from_the_learned_potentials": {"cell_angstrom": [10.5, 10.5, 30.0], "elements": "Si O O Si Si Si Si O O Si Si O Si O O O O O O Si O O Si O O O O Si O Si O Si O O O O O O Si O O O Si O Si O Si Si O Si O Si Si O O Si O O O O O O O Si O Si O O O O O O O O O O Hf O O O O O O Hf Hf O Hf Hf Hf Hf O Hf O O Hf Hf Hf O O O O O O Hf Hf O O O O O O O Hf O O Hf O O O O O Hf O Hf O O O O O O O Hf O Hf O Hf Hf O O O Hf O Hf Hf O O Lu O O O Lu Lu O Lu O Lu Nb O Lu Nb O O O O O O", "tags": "1110011111001010100011011001101010001010101110000111001010011011011101011112112112111111121112112111212211211121221112212111221212211211211122111111111111111111111111", "positions_angstrom": [[8.409, 0.12, 13.185], [4.2, 4.337, 10.855], [0.348, 6.397, 13.361], [3.596, 3.694, 6.534], [5.059, 10.08, 8.354], [7.074, 4.428, 14.048], [8.741, 4.518, 11.665], [9.739, 10.037, 12.268], [8.514, 4.315, 13.268], [1.162, 6.919, 12.101], [6.963, 6.134, 8.121], [6.933, 4.547, 8.412], [9.744, 9.25, 10.797], [4.485, 0.013, 5.144], [6.008, 4.567, 12.83], [4.47, 0.942, 7.658], [4.502, 2.149, 15.805], [0.477, 1.61, 7.801], [4.698, 9.013, 7.206], [1.615, 8.083, 6.993], [3.854, 3.051, 13.169], [10.279, 5.844, 9.241], [4.222, 6.594, 6.487], [10.271, 4.152, 11.252], [7.87, 3.541, 10.732], [10.227, 4.294, 7.143], [6.672, 10.283, 8.521], [3.628, 7.24, 13.829], [1.868, 10.356, 10.437], [5.058, 1.201, 6.141], [5.222, 0.47, 14.065], [3.952, 9.093, 5.742], [9.933, 10.319, 9.611], [4.401, 7.62, 5.206], [2.312, 8.982, 5.784], [0.42, 6.954, 6.921], [1.403, 1.562, 13.11], [8.428, 6.353, 7.419], [4.282, 3.255, 9.606], [5.656, 6.439, 7.229], [0.46, 8.185, 11.243], [4.059, 3.789, 8.082], [3.276, 0.541, 10.489], [3.279, 2.037, 9.943], [7.181, 3.23, 9.319], [4.502, 2.638, 5.69], [7.608, 0.792, 7.622], [0.862, 3.185, 7.618], [8.03, 2.126, 8.493], [7.397, 7.27, 10.871], [7.141, 5.595, 15.161], [0.709, 4.838, 10.12], [9.959, 5.845, 7.66], [2.048, 3.235, 6.518], [8.419, 8.468, 10.513], [10.395, 0.1, 8.055], [6.72, 6.965, 9.443], [1.39, 3.783, 9.045], [3.802, 5.15, 5.886], [4.854, 8.273, 13.982], [4.453, 10.014, 9.864], [8.996, 0.065, 7.193], [6.764, 3.048, 14.813], [4.43, 4.419, 12.486], [0.916, 9.347, 7.794], [6.087, 2.333, 16.074], [5.748, 2.583, 9.668], [6.262, 7.756, 11.833], [6.688, 1.162, 6.306], [1.669, 5.821, 11.002], [2.917, 7.122, 7.402], [8.333, 6.044, 11.365], [3.701, 10.271, 20.905], [1.346, 3.666, 20.281], [9.218, 10.133, 20.281], [6.73, 0.332, 24.856], [7.126, 6.363, 17.073], [9.135, 1.408, 13.886], [8.66, 6.108, 23.216], [10.336, 5.661, 19.689], [4.239, 5.039, 20.081], [9.924, 4.068, 22.475], [6.839, 0.966, 16.471], [0.156, 0.337, 18.958], [0.325, 7.042, 18.278], [9.133, 6.293, 17.068], [0.198, 3.78, 18.516], [5.31, 6.874, 20.027], [0.196, 2.402, 21.516], [5.258, 5.908, 23.726], [9.047, 7.643, 21.054], [5.561, 2.469, 22.066], [2.4, 7.321, 18.234], [3.571, 9.5, 23.684], [8.045, 8.667, 19.431], [10.326, 6.011, 21.809], [7.597, 7.686, 22.51], [4.014, 2.548, 20.76], [1.862, 10.048, 18.016], [9.279, 0.69, 17.497], [6.643, 4.91, 24.7], [4.521, 1.232, 18.639], [0.363, 7.609, 22.98], [5.49, 9.951, 23.666], [2.773, 8.843, 19.672], [6.513, 8.618, 20.897], [7.404, 2.775, 22.766], [6.102, 6.256, 21.876], [9.683, 8.731, 18.225], [3.502, 7.61, 21.208], [1.982, 2.571, 22.601], [0.896, 8.382, 20.175], [2.735, 0.643, 22.428], [6.056, 7.979, 23.836], [2.974, 7.156, 15.348], [5.563, 10.481, 20.043], [6.488, 2.259, 20.035], [6.376, 0.364, 22.049], [4.616, 4.195, 22.703], [3.835, 10.062, 16.511], [3.504, 6.64, 24.228], [2.879, 4.171, 21.526], [0.13, 3.549, 15.134], [2.064, 9.15, 15.973], [8.539, 9.366, 23.127], [9.883, 0.9, 22.571], [7.095, 10.337, 18.816], [8.895, 2.495, 24.805], [7.148, 8.295, 16.736], [1.831, 5.734, 22.194], [4.451, 1.386, 23.252], [7.91, 1.918, 18.351], [2.664, 9.971, 14.231], [8.172, 1.024, 23.687], [1.15, 2.03, 18.019], [10.204, 9.378, 21.881], [8.297, 4.151, 23.901], [9.612, 2.203, 19.748], [1.233, 0.729, 20.691], [8.909, 3.524, 17.731], [2.454, 7.767, 22.984], [1.449, 9.698, 22.732], [3.012, 1.45, 17.335], [4.866, 3.328, 19.024], [7.244, 0.316, 12.132], [3.374, 3.544, 17.744], [10.319, 5.681, 15.332], [4.76, 8.677, 19.099], [0.467, 7.837, 16.153], [3.69, 0.428, 12.076], [3.214, 5.706, 17.109], [1.524, 9.941, 12.448], [0.409, 10.411, 15.42], [9.164, 9.386, 16.201], [7.197, 6.792, 19.139], [5.768, 9.634, 15.695], [0.353, 1.811, 14.627], [2.227, 1.762, 15.459], [5.546, 9.646, 12.273], [3.579, 1.354, 14.055], [6.297, 3.19, 17.482], [5.201, 5.959, 17.815], [7.957, 9.623, 14.393], [3.787, 5.709, 13.262], [1.031, 5.233, 17.234], [2.482, 7.793, 12.689]]}, "structure_after_r2SCAN": {"cell_angstrom": [10.5, 10.5, 30.0], "elements": "Si O O Si Si Si Si O O Si Si O Si O O O O O O Si O O Si O O O O Si O Si O Si O O O O O O Si O O O Si O Si O Si Si O Si O Si Si O O Si O O O O O O O Si O Si O O O O O O O O O O Hf O O O O O O Hf Hf O Hf Hf Hf Hf O Hf O O Hf Hf Hf O O O O O O Hf Hf O O O O O O O Hf O O Hf O O O O O Hf O Hf O O O O O O O Hf O Hf O Hf Hf O O O Hf O Hf Hf O O Lu O O O Lu Lu O Lu O Lu Nb O Lu Nb O O O O O O", "tags": "1110011111001010100011011001101010001010101110000111001010011011011101011112112112111111121112112111212211211121221112212111221212211211211122111111111111111111111111", "positions_angstrom": [[8.389, 0.183, 13.071], [4.216, 4.404, 10.795], [0.364, 6.469, 13.265], [3.596, 3.694, 6.534], [5.059, 10.08, 8.354], [7.101, 4.511, 13.948], [8.785, 4.547, 11.619], [9.709, 10.014, 12.218], [8.559, 4.37, 13.219], [1.201, 6.971, 12.018], [6.963, 6.134, 8.121], [6.933, 4.547, 8.412], [9.746, 9.249, 10.743], [4.485, 0.013, 5.144], [6.043, 4.672, 12.728], [4.47, 0.942, 7.658], [4.471, 2.265, 15.655], [0.477, 1.61, 7.801], [4.698, 9.013, 7.206], [1.615, 8.083, 6.993], [3.886, 3.106, 13.076], [10.289, 5.849, 9.233], [4.222, 6.594, 6.487], [10.317, 4.173, 11.241], [7.917, 3.552, 10.708], [10.227, 4.294, 7.143], [6.672, 10.283, 8.521], [3.648, 7.305, 13.742], [1.876, 10.384, 10.378], [5.058, 1.201, 6.141], [5.24, 0.532, 13.994], [3.952, 9.093, 5.742], [9.933, 10.36, 9.601], [4.401, 7.62, 5.206], [2.312, 8.982, 5.784], [0.42, 6.954, 6.921], [1.391, 1.62, 12.978], [8.428, 6.353, 7.419], [4.298, 3.278, 9.6], [5.656, 6.439, 7.229], [0.484, 8.215, 11.16], [4.059, 3.789, 8.082], [3.278, 0.571, 10.45], [3.287, 2.068, 9.917], [7.191, 3.235, 9.319], [4.502, 2.638, 5.69], [7.608, 0.792, 7.622], [0.862, 3.185, 7.618], [8.03, 2.126, 8.493], [7.431, 7.288, 10.832], [7.219, 5.684, 15.047], [0.74, 4.857, 10.102], [9.959, 5.845, 7.66], [2.048, 3.235, 6.518], [8.459, 8.444, 10.369], [10.395, 0.1, 8.055], [6.685, 6.944, 9.447], [1.39, 3.783, 9.045], [3.802, 5.15, 5.886], [4.874, 8.326, 13.923], [4.453, 10.023, 9.855], [8.996, 0.065, 7.193], [6.756, 3.129, 14.679], [4.462, 4.482, 12.42], [0.916, 9.347, 7.794], [6.055, 2.431, 15.93], [5.759, 2.595, 9.682], [6.356, 7.827, 11.83], [6.688, 1.162, 6.306], [1.715, 5.857, 10.94], [2.917, 7.122, 7.402], [8.376, 6.067, 11.309], [3.621, 10.43, 20.709], [1.27, 3.802, 20.099], [9.15, 10.271, 20.085], [6.642, 0.491, 24.668], [7.115, 6.448, 16.97], [9.124, 1.466, 13.766], [8.572, 6.268, 23.028], [10.272, 5.796, 19.523], [4.122, 5.208, 19.885], [9.836, 4.227, 22.286], [6.79, 1.064, 16.33], [0.102, 0.487, 18.784], [0.282, 7.185, 18.138], [9.105, 6.398, 16.996], [0.127, 3.924, 18.347], [5.244, 7.005, 19.864], [0.107, 2.567, 21.346], [5.169, 6.068, 23.537], [8.964, 7.798, 20.867], [5.466, 2.642, 21.885], [2.36, 7.512, 18.01], [3.482, 9.659, 23.496], [7.971, 8.807, 19.222], [10.233, 6.172, 21.636], [7.508, 7.846, 22.321], [3.936, 2.715, 20.572], [1.819, 10.205, 17.863], [9.228, 0.815, 17.32], [6.554, 5.069, 24.511], [4.484, 1.394, 18.478], [0.274, 7.769, 22.791], [5.402, 10.11, 23.477], [2.724, 8.985, 19.501], [6.447, 8.772, 20.707], [7.316, 2.934, 22.578], [6.022, 6.4, 21.689], [9.649, 8.867, 18.065], [3.444, 7.766, 21.038], [1.894, 2.731, 22.412], [0.848, 8.502, 19.986], [2.646, 0.803, 22.24], [5.967, 8.138, 23.648], [2.953, 7.241, 15.234], [5.496, 10.63, 19.88], [6.426, 2.448, 19.87], [6.287, 0.523, 21.86], [4.528, 4.355, 22.514], [3.809, 10.189, 16.388], [3.415, 6.799, 24.039], [2.786, 4.33, 21.342], [0.176, 3.653, 14.971], [2.057, 9.23, 15.874], [8.45, 9.525, 22.939], [9.794, 1.059, 22.383], [7.025, 10.488, 18.657], [8.806, 2.655, 24.617], [7.165, 8.391, 16.683], [1.742, 5.894, 22.005], [4.362, 1.545, 23.064], [7.865, 2.055, 18.194], [2.688, 10.03, 14.128], [8.084, 1.184, 23.498], [1.079, 2.178, 17.851], [10.112, 9.538, 21.708], [8.208, 4.31, 23.712], [9.529, 2.348, 19.572], [1.156, 0.894, 20.513], [8.863, 3.642, 17.511], [2.365, 7.927, 22.795], [1.36, 9.858, 22.544], [2.957, 1.591, 17.21], [4.823, 3.497, 18.848], [7.252, 0.39, 11.991], [3.323, 3.659, 17.571], [10.227, 5.764, 15.212], [4.701, 8.802, 18.916], [0.414, 7.933, 15.995], [3.698, 0.488, 12.025], [3.165, 5.824, 16.967], [1.498, 9.992, 12.396], [0.42, 10.482, 15.253], [9.168, 9.498, 16.038], [7.135, 6.898, 19.007], [5.754, 9.714, 15.648], [0.35, 1.904, 14.487], [2.204, 1.838, 15.322], [5.564, 9.703, 12.232], [3.588, 1.409, 13.964], [6.259, 3.31, 17.314], [5.175, 6.007, 17.643], [7.893, 9.69, 14.267], [3.814, 5.766, 13.203], [0.996, 5.355, 17.09], [2.517, 7.847, 12.594]]}, "run_times": ["melt and quench of 2 cells with the learned potential PET-MAD, 64 runs (166 atoms): 3,004 to 6,030 s each on 4 vCPUs (AMD EPYC).", "r²SCAN relaxation, 127 runs (166 atoms): 113 to 1,209 s each on 16 vCPUs (AMD EPYC, Intel Xeon).", "HSE06 single point, 4 runs (166 atoms): 428 to 587 s each on 16 vCPUs (AMD EPYC)."]}